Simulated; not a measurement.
{"formula": "Y5Ga2Sn", "space_group": "I4/mcm", "property": "magnetic ground state among collinear orders", "method": {"name": "r²SCAN", "program": "dft", "known_error": "On metals with no moment on V to Ni or in an f shell in our tests, it told rightly whether a magnet has a net moment or is an antiferromagnet in 4 of 7, gave moments to 7 of 18 that have no magnetic order, and made weak magnets' moments several times too large. Its competing phases and elements may have used any of our builds. Put on one zero, their energies agreed within 0.13 meV per atom in nine of ten, but about one magnetic run in fifty ended in another state."}, "notes": ["The moments are spins alone, and a site's is that within a sphere whose radius is about 0.4 of its atom's shortest bond.", "A label such as Y1 counts that element's sites, in the structure's order.", "The values with spin–orbit coupling rest on a further run, with no atom moved and the spins started along c. All the others leave it out.", "The polarisation is averaged over about 0.1 eV."], "caution": "Some of these results are doubtful; see the notes after them.", "structure": {"cell": {"a": 7.867, "c": 13.812}, "sites": [["Y", "4c", 0, 0, 0], ["Y", "16l", 0.163, 0.663, 0.1428], ["Ga", "8h", 0.3701, 0.8701, 0], ["Sn", "4a", 0, 0, 0.25]], "relaxed_in": "r²SCAN", "starting_structure": "a calculated one from the Open Quantum Materials Database"}, "values": {"magnetic_order": "ferromagnetic", "kind_of_order_is_decided_in_this_method": false, "net_moment_μB_per_formula_unit": 0.76, "magnetisation_T": 0.042, "site_moments_μB": {"Y1": 0.1, "Y2": 0.06}, "spin_polarisation_at_fermi_level_percent": 19, "with_spin_orbit": {"net_spin_moment_μB_per_formula_unit": 0.78}, "without_it_on_the_same_k_points": {"net_spin_moment_μB_per_formula_unit": 0.78}, "list_of_orders": [{"order": "parallel spins", "energy_meV_per_magnetic_atom": 0}, {"order": "no moments", "energy_meV_per_magnetic_atom": 3.0}]}, "ground_state": {"method": "r²SCAN", "program": "dft", "energy_above_hull_meV_per_atom": 0}, "notes_on_the_results": {"notes": ["By their coarse meshes of k-points, the list's energies can be several meV off.", "The magnetic order is undecided, since the lowest states are too close to rank with confidence. One of them has no moments, and the values are for another. DFT often gives a metal weak moments that the real one lacks, so this one's may not be real.", "No state is clearly lower than this one, of those found from seven collinear starts. The list's distances and energies, per Y, are from rougher runs with fewer k-points, on the structure relaxed from parallel spins. With the full k-points, and relaxed only where that promised a gain, the best other state lies 3.0 meV per Y higher. One rougher run, whose opposed spins are slight within the atomic spheres, ended 1.7 meV per Y above parallel spins, and isn't counted among the other states."]}}